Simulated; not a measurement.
{"formula": "La2Ni4SnAs3", "space_group": "P-4m2", "property": "electric field gradients and quadrupole couplings", "method": {"name": "r²SCAN", "program": "our DFT code", "known_error": "In our tests on 74 crystals, 83 quadrupole couplings of various elements lay typically 10% from the measured ones, and within 25% four times in five, though small ones can be far off."}, "notes": ["The gradients are for atoms at rest. Vzz is the tensor's principal value of largest size. A coupling is the size of eQVzz/h, for the isotope's tabulated quadrupole moment Q (Stone, IAEA, INDC(NDS)-0833, 2021). A site's number counts its element's sites in the structure's order.", "Spin–orbit coupling is left out, which can move the gradients at and beside Sn. In our tests it moved some heavy elements' by next to nothing, and Bi's in Bi₂Se₃ by over half."], "caution": "Some of these results are doubtful; see the notes after them.", "values": {"sites": {"La": {"Vzz_1e21_V_per_m2": -4.59, "asymmetry": 0.91, "isotope": "139La", "quadrupole_coupling_size_MHz": 22.8, "highest_NQR_line_MHz": 4.46}, "Ni1": {"Vzz_1e21_V_per_m2": 0.74, "asymmetry": 0.0, "isotope": "61Ni", "quadrupole_coupling_size_MHz": 2.9, "highest_NQR_line_MHz": 1.45}, "Ni2": {"Vzz_1e21_V_per_m2": 0.32, "asymmetry": 0.0, "isotope": "61Ni", "quadrupole_coupling_size_MHz": 1.26, "highest_NQR_line_MHz": 0.63}, "Ni3": {"Vzz_1e21_V_per_m2": 1.81, "asymmetry": 1.0, "isotope": "61Ni", "quadrupole_coupling_size_MHz": 7.07, "highest_NQR_line_MHz": 4.08}, "Sn": {"Vzz_1e21_V_per_m2": -22.4, "asymmetry": 0.0}, "As1": {"Vzz_1e21_V_per_m2": -12.1, "asymmetry": 0.0, "Vzz_axis": "along c", "isotope": "75As", "quadrupole_coupling_size_MHz": 90.9, "highest_NQR_line_MHz": 45.4}, "As2": {"Vzz_1e21_V_per_m2": 1.62, "asymmetry": 0.41, "Vzz_axis": "along c (towards a neighbouring Ni)", "isotope": "75As", "quadrupole_coupling_size_MHz": 12.2, "highest_NQR_line_MHz": 6.26}}}, "structure": {"cell": {"a": 4.242, "c": 9.869}, "sites": [["La", "2g", 0, 0.5, 0.2337], ["Ni", "1a", 0, 0, 0], ["Ni", "1b", 0.5, 0.5, 0], ["Ni", "2g", 0, 0.5, 0.6355], ["Sn", "1c", 0.5, 0.5, 0.5], ["As", "1d", 0, 0, 0.5], ["As", "2g", 0, 0.5, 0.8766]], "relaxed_in": "r²SCAN", "starting_structure": "a calculated one from the Alexandria database"}, "ground_state": {"method": "r²SCAN", "program": "our DFT code", "energy_above_hull_meV_per_atom": 71, "magnetic_order": "none"}, "notes_on_the_results": {"notes": ["By Löwdin's projections, As1's p orbital along the axis of Vzz holds 1.35 electrons, and the two across it 1.15 each on average; As2's p orbital along the axis of Vzz holds 1.28 electrons, and the two across it 1.30 each on average. These counts move charge from anions to cations, so they compare only between sites with like neighbours, and to about 0.03 electron. In our tests such counts followed large changes of a gradient, but not always those of about 10%.", "The gradient at Ni1, Ni2 and Ni3 is less sure than the known error says. In our repeats of gradients over 0.3 × 10²¹ V/m² that passed our other checks, our DFT code's and VASP's sizes differed by over a quarter at 17 of 48 sites of Ni and 12 of 44 of Ir, against 4% of all others.", "At La, Ni1, Ni2, Ni3 and Sn, a coarser mesh of k-points may change the gradient by up to a quarter, or by 0.04 × 10²¹ V/m² where it is small.", "Where the asymmetry is near 1, Vzz's sign and axis say little."]}, "run_times": {"this_property": ["Our DFT code, r²SCAN single point with electric field gradients (10 atoms, 2,250 k-points): 53 s on 16 vCPUs (Intel Xeon).", "Our DFT code, r²SCAN single point with electric field gradients (10 atoms, 1,024 k-points): 2.2 min on 4 vCPUs (Intel Xeon).", "Our DFT code, r²SCAN single point (10 atoms, 486 k-points): 97 s on 4 vCPUs (Intel Xeon).", "Together these used 29 vCPU-minutes."]}}